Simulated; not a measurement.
{"material": "amorphous Ta₀.₈Zr₀.₂O₂.₄ on SiGe₃", "family": "amorphous insulators on silicon, germanium and other cubic channels", "design": {"channel": "SiGe3", "host": "Ta", "guest": "Zr", "share": 0.2, "nitrogen": 0}, "what": "one periodic stack of amorphous Ta₀.₈Zr₀.₂O₂.₄ and SiGe₃(001), with two interfaces", "formula": "Ta28Zr7Ge64O100Si24", "method": "A stack is periodic, with two abrupt interfaces on SiGe₃(001), and has no native oxide, interlayer, hydrogen or fixed charge. The insulator has just enough extra anions to take the electrons of the faces' cut bonds. The channel is an unstrained, ordered cell of eight atoms, and not a random alloy. The insulator was melted and quenched between the faces by the learned potential PET-MAD, with every mass set to 25 u, under restraints that keep the channel whole, its back bonds free of anions, the anions apart and the film unpolarised. Then r²SCAN relaxed it for up to about eight steps at one k-point, with the channel's inner planes held, and lined up the two sides by the potentials at their atoms. The insulator's edges are medians over 6 cells of the glass alone, which PET-MAD quenched and r²SCAN relaxed. They are from PBE0 with 1/ε∞ of exact exchange, in one snapshot of PET-MAD's zero-point and 300 K vibrations. The channel's edges are HSE06's at r²SCAN's lattice, with the valence edge raised as spin–orbit coupling raises r²SCAN's. The code is our DFT code, but for the channel's lattice and spin–orbit shift and the glass's ε∞, which are VASP's.", "check_against_measurements": {"summary": "This method failed its check, against internal photoemission from one group on 12 channels and photoemission from seven groups on silicon. Between channels, a change in the insulator's conduction edge over the channel's valence edge was 0.68 eV off (root mean square), where 0.5 was allowed and predicting no change gives 0.70. A change of insulator was 0.69 eV off for electrons, against 0.64, and 0.87 for holes, against 0.92. Without silica, both were about twice as far off as predicting no change. Against internal photoemission, the conduction edges of insulators other than silica lay 0.5 eV too low on silicon, on average, and 0.5 eV too high on germanium. Barriers for holes were 0.7 eV too high on average, and Al₂O₃'s and HfO₂'s on silicon 0.9 to 2.3 eV too high. Nine of the alloy channels weren't compared, SiGe among them. The channel's gap, which the barrier for electrons subtracts, is unchecked, as are the density, the permittivity and the bonds.", "properties": {}}, "caveats": ["The potential feels no long-range field, and it sets where the ions near the interface end up, and so the interface's dipole. Melting eight pairs again in r²SCAN moved their mean barriers by up to 0.7 eV, and the standard errors leave that out.", "A stack has a gap if r²SCAN gives it over 0.3 eV at its one k-point. The others are averaged in, and the mean is unsound if they are the majority.", "By our own rule, a cell is partly crystallised if its cations' strongest Bragg peak is over half a perfect crystal's. Glassy ones have 0.15 to 0.4 of it, and some lie between.", "The hybrid's gaps of these glasses can miss those of real films by about 2 eV either way. Silica's is 9.9 eV against a measured 8.9 (Afanas'ev and Stesmans, 2000)."], "this_stack": {"electron_barrier_ev": 0.526, "hole_barrier_ev": 4.22, "r2scan_gap_at_one_k_point_ev": 0.532}, "mean_of_all_stacks": {"electron_barrier_ev": 1.253, "hole_barrier_ev": 3.492, "percent_with_a_gap": 80.0}, "partly_crystallised": false, "strongest_bragg_peak_of_the_cations": 0.267, "mean_atom_of_the_channel_faces": {"bonds_to_insulator_anions": 2.188, "bonds_to_insulator_cations": 0.062, "bonds_along_the_face": 0.0, "share_with_under_four_bonds": 0.0}, "largest_force_left_ev_angstrom": 0.064, "quench_ps": 13.8, "structure_from_learned_potential": {"lattice_angstrom": [[11.229, 0.0, 0.0], [0.0, 11.229, 0.0], [0.0, 0.0, 32.788]], "sites_fractional": [["Ge", 0.9879, 0.9531, 0.4347], ["Ge", 0.2523, 0.2812, 0.4298], ["Ge", 0.9816, 0.4753, 0.4255], ["Ge", 0.2917, 0.776, 0.4244], ["Ge", 0.503, 0.9839, 0.431], ["Ge", 0.7797, 0.2638, 0.4213], ["Ge", 0.4895, 0.4685, 0.4322], ["Ge", 0.7571, 0.784, 0.4269], ["Ge", 0.3719, 0.1264, 0.3918], ["Ge", 0.3874, 0.6168, 0.3865], ["Ge", 0.8897, 0.109, 0.3845], ["Ge", 0.8694, 0.6289, 0.3876], ["Si", 0.127, 0.3825, 0.3811], ["Si", 0.132, 0.8759, 0.3855], ["Si", 0.6319, 0.378, 0.3846], ["Si", 0.6258, 0.8829, 0.3809], ["Si", 0.2508, 0.0042, 0.3449], ["Si", 0.2533, 0.5053, 0.3427], ["Si", 0.7519, 0.0042, 0.3416], ["Si", 0.7488, 0.5048, 0.3432], ["Ge", 0.0019, 0.2495, 0.3424], ["Ge", 0.0039, 0.7494, 0.3443], ["Ge", 0.5006, 0.2493, 0.3453], ["Ge", 0.5029, 0.7496, 0.3426], ["Ge", 0.1264, 0.1236, 0.2997], ["Ge", 0.3736, 0.3764, 0.2997], ["Ge", 0.1264, 0.6236, 0.2997], ["Ge", 0.3736, 0.8764, 0.2997], ["Ge", 0.6264, 0.1236, 0.2997], ["Ge", 0.8736, 0.3764, 0.2997], ["Ge", 0.6264, 0.6236, 0.2997], ["Ge", 0.8736, 0.8764, 0.2997], ["Ge", 0.0014, 0.9986, 0.2559], ["Ge", 0.2486, 0.2514, 0.2559], ["Ge", 0.0014, 0.4986, 0.2559], ["Ge", 0.2486, 0.7514, 0.2559], ["Ge", 0.5014, 0.9986, 0.2559], ["Ge", 0.7486, 0.2514, 0.2559], ["Ge", 0.5014, 0.4986, 0.2559], ["Ge", 0.7486, 0.7514, 0.2559], ["Ge", 0.3736, 0.1236, 0.2131], ["Ge", 0.3736, 0.6236, 0.2131], ["Ge", 0.8736, 0.1236, 0.2131], ["Ge", 0.8736, 0.6236, 0.2131], ["Si", 0.1264, 0.3764, 0.2131], ["Si", 0.1264, 0.8764, 0.2131], ["Si", 0.6264, 0.3764, 0.2131], ["Si", 0.6264, 0.8764, 0.2131], ["Si", 0.2486, 0.9986, 0.1712], ["Si", 0.2486, 0.4986, 0.1712], ["Si", 0.7486, 0.9986, 0.1712], ["Si", 0.7486, 0.4986, 0.1712], ["Ge", 0.0014, 0.2514, 0.1712], ["Ge", 0.0014, 0.7514, 0.1712], ["Ge", 0.5014, 0.2514, 0.1712], ["Ge", 0.5014, 0.7514, 0.1712], ["Ge", 0.1264, 0.1236, 0.1284], ["Ge", 0.3736, 0.3764, 0.1284], ["Ge", 0.1264, 0.6236, 0.1284], ["Ge", 0.3736, 0.8764, 0.1284], ["Ge", 0.6264, 0.1236, 0.1284], ["Ge", 0.8736, 0.3764, 0.1284], ["Ge", 0.6264, 0.6236, 0.1284], ["Ge", 0.8736, 0.8764, 0.1284], ["Ge", 0.006, 0.0021, 0.0823], ["Ge", 0.2465, 0.2501, 0.083], ["Ge", 0.0074, 0.4968, 0.0825], ["Ge", 0.2466, 0.7563, 0.0843], ["Ge", 0.4992, 0.0033, 0.0849], ["Ge", 0.746, 0.2538, 0.0847], ["Ge", 0.4974, 0.5075, 0.0837], ["Ge", 0.754, 0.744, 0.0872], ["Ge", 0.3583, 0.1108, 0.0404], ["Ge", 0.3456, 0.6101, 0.041], ["Ge", 0.8613, 0.1184, 0.0422], ["Ge", 0.8641, 0.6094, 0.0428], ["Si", 0.1314, 0.3754, 0.035], ["Si", 0.1407, 0.8887, 0.0372], ["Si", 0.6324, 0.387, 0.0426], ["Si", 0.6303, 0.8705, 0.0486], ["Si", 0.296, 0.9458, 0.9809], ["Si", 0.2589, 0.4164, 0.9759], ["Si", 0.7649, 0.9631, 0.0043], ["Si", 0.7565, 0.4763, 0.9905], ["Ge", 0.9742, 0.2587, 0.0006], ["Ge", 0.9812, 0.7655, 0.0082], ["Ge", 0.4787, 0.2739, 0.0105], ["Ge", 0.4857, 0.7557, 0.0122], ["Zr", 0.6655, 0.6008, 0.5127], ["O", 0.8505, 0.8101, 0.6295], ["Ta", 0.0688, 0.393, 0.807], ["O", 0.7704, 0.7356, 0.7031], ["O", 0.0431, 0.0642, 0.4659], ["O", 0.6294, 0.2028, 0.5464], ["O", 0.4465, 0.3592, 0.6802], ["O", 0.3351, 0.5514, 0.7175], ["O", 0.742, 0.2412, 0.8039], ["O", 0.3394, 0.0274, 0.8101], ["O", 0.4584, 0.8156, 0.8377], ["O", 0.2453, 0.1977, 0.6104], ["O", 0.4864, 0.0629, 0.8902], ["Ta", 0.3907, 0.3415, 0.8319], ["Ta", 0.5981, 0.1785, 0.7659], ["Ta", 0.8021, 0.3465, 0.7419], ["Zr", 0.8452, 0.6222, 0.8261], ["O", 0.3548, 0.8242, 0.67], ["O", 0.0199, 0.8125, 0.4687], ["O", 0.2497, 0.3061, 0.9409], ["O", 0.4373, 0.3206, 0.8864], ["O", 0.1001, 0.7731, 0.8845], ["Zr", 0.8271, 0.2043, 0.6526], ["O", 0.0176, 0.253, 0.8474], ["Zr", 0.7785, 0.9074, 0.7975], ["O", 0.1252, 0.4907, 0.7627], ["O", 0.1593, 0.2694, 0.4733], ["O", 0.8633, 0.3744, 0.9754], ["Ta", 0.4599, 0.431, 0.7293], ["O", 0.5528, 0.585, 0.7344], ["O", 0.3643, 0.3438, 0.7661], ["O", 0.8167, 0.3056, 0.5979], ["O", 0.8949, 0.3059, 0.6968], ["O", 0.653, 0.2445, 0.643], ["Ta", 0.8516, 0.889, 0.6855], ["Ta", 0.3759, 0.2299, 0.6412], ["O", 0.8681, 0.7808, 0.5548], ["O", 0.9866, 0.3416, 0.5323], ["O", 0.6922, 0.7224, 0.47], ["O", 0.9959, 0.5221, 0.8309], ["O", 0.267, 0.1808, 0.87], ["Ta", 0.192, 0.08, 0.8276], ["O", 0.7093, 0.7905, 0.9214], ["O", 0.5548, 0.6239, 0.8819], ["O", 0.905, 0.9268, 0.9052], ["O", 0.2434, 0.9917, 0.7226], ["Ta", 0.0179, 0.8993, 0.8614], ["O", 0.9448, 0.3261, 0.7754], ["O", 0.0917, 0.0513, 0.8791], ["O", 0.7288, 0.7248, 0.7883], ["O", 0.7975, 0.5776, 0.882], ["Ta", 0.4941, 0.9199, 0.6631], ["O", 0.1133, 0.1272, 0.546], ["O", 0.4647, 0.3134, 0.6006], ["O", 0.3707, 0.3736, 0.4474], ["O", 0.7029, 0.0103, 0.9617], ["O", 0.6691, 0.4583, 0.9469], ["O", 0.8214, 0.5894, 0.9574], ["O", 0.4523, 0.4929, 0.825], ["O", 0.1647, 0.7477, 0.7263], ["O", 0.5559, 0.6738, 0.9702], ["O", 0.4488, 0.0819, 0.6487], ["Zr", 0.5055, 0.9867, 0.836], ["O", 0.8194, 0.3377, 0.8807], ["O", 0.0437, 0.7025, 0.9615], ["O", 0.7092, 0.9725, 0.5498], ["O", 0.7282, 0.1893, 0.7286], ["O", 0.3969, 0.8742, 0.4464], ["O", 0.8648, 0.1341, 0.511], ["Zr", 0.1088, 0.2448, 0.9057], ["Zr", 0.8778, 0.4499, 0.5626], ["O", 0.0297, 0.4174, 0.9125], ["O", 0.1136, 0.7536, 0.639], ["O", 0.8273, 0.5399, 0.5139], ["Ta", 0.7133, 0.6193, 0.7376], ["O", 0.7593, 0.1188, 0.8863], ["O", 0.8324, 0.9292, 0.7432], ["O", 0.1737, 0.1843, 0.7821], ["O", 0.7637, 0.4835, 0.7079], ["O", 0.8713, 0.8725, 0.9908], ["O", 0.2477, 0.7077, 0.4721], ["Ta", 0.1837, 0.8592, 0.6767], ["O", 0.7938, 0.5112, 0.7806], ["O", 0.8333, 0.9177, 0.4428], ["O", 0.9858, 0.148, 0.6271], ["O", 0.9509, 0.5817, 0.596], ["O", 0.5047, 0.212, 0.9598], ["O", 0.3075, 0.6642, 0.7992], ["O", 0.2221, 0.3824, 0.8342], ["Ta", 0.9948, 0.7476, 0.5937], ["O", 0.1037, 0.7049, 0.5489], ["O", 0.5476, 0.5113, 0.4794], ["Ta", 0.6348, 0.3116, 0.5901], ["O", 0.6939, 0.2143, 0.4631], ["O", 0.627, 0.0209, 0.789], ["Ta", 0.0955, 0.6891, 0.4924], ["Ta", 0.6553, 0.6327, 0.9279], ["O", 0.048, 0.5436, 0.4695], ["Ta", 0.701, 0.1019, 0.5073], ["O", 0.5834, 0.0108, 0.4768], ["Ta", 0.0308, 0.199, 0.504], ["Ta", 0.2288, 0.6195, 0.7523], ["O", 0.2993, 0.0577, 0.9481], ["Ta", 0.7446, 0.9535, 0.9086], ["O", 0.0184, 0.1943, 0.9528], ["Ta", 0.7266, 0.8363, 0.5811], ["O", 0.3927, 0.4023, 0.9931], ["O", 0.2027, 0.9892, 0.6413], ["O", 0.9071, 0.7966, 0.8301], ["O", 0.2514, 0.8276, 0.9515], ["O", 0.3028, 0.6535, 0.8858], ["Ta", 0.8435, 0.1947, 0.8452], ["O", 0.4282, 0.893, 0.9901], ["O", 0.4963, 0.21, 0.8153], ["O", 0.2335, 0.5442, 0.9536], ["O", 0.7942, 0.0291, 0.6638], ["O", 0.8973, 0.352, 0.4454], ["O", 0.6081, 0.8685, 0.6253], ["O", 0.8911, 0.0354, 0.8263], ["Ta", 0.1817, 0.6946, 0.9305], ["Ta", 0.3986, 0.177, 0.9192], ["O", 0.4618, 0.1357, 0.7359], ["O", 0.6048, 0.3566, 0.7527], ["O", 0.6745, 0.4613, 0.5677], ["Ta", 0.8696, 0.4501, 0.9177], ["O", 0.6719, 0.92, 0.8561], ["O", 0.632, 0.7202, 0.5586], ["Ta", 0.1064, 0.0708, 0.6015], ["O", 0.2658, 0.2224, 0.6917], ["O", 0.0406, 0.9241, 0.5873], ["O", 0.1163, 0.9335, 0.8144], ["Ta", 0.2902, 0.1381, 0.738], ["O", 0.5687, 0.9152, 0.7098], ["O", 0.0133, 0.9062, 0.6885], ["Ta", 0.418, 0.656, 0.8475]]}, "structure_after_r2scan": {"lattice_angstrom": [[11.229, 0.0, 0.0], [0.0, 11.229, 0.0], [0.0, 0.0, 32.788]], "sites_fractional": [["Ge", 0.9755, 0.9799, 0.4233], ["Ge", 0.2558, 0.2784, 0.4291], ["Ge", 0.9843, 0.4644, 0.4256], ["Ge", 0.2876, 0.7766, 0.4248], ["Ge", 0.5025, 0.978, 0.4289], ["Ge", 0.773, 0.2667, 0.4216], ["Ge", 0.4845, 0.4719, 0.4298], ["Ge", 0.7663, 0.7803, 0.4269], ["Ge", 0.3734, 0.1237, 0.3919], ["Ge", 0.3815, 0.6199, 0.3858], ["Ge", 0.8739, 0.1204, 0.3801], ["Ge", 0.873, 0.6232, 0.389], ["Si", 0.1291, 0.3777, 0.3811], ["Si", 0.1284, 0.8744, 0.3866], ["Si", 0.6292, 0.3807, 0.3845], ["Si", 0.6285, 0.875, 0.3817], ["Si", 0.2498, 0.0015, 0.3448], ["Si", 0.2517, 0.5037, 0.3419], ["Si", 0.7467, 0.9988, 0.3403], ["Si", 0.7493, 0.5046, 0.343], ["Ge", 0.0029, 0.2509, 0.3409], ["Ge", 0.0037, 0.747, 0.3444], ["Ge", 0.5005, 0.2486, 0.345], ["Ge", 0.5024, 0.7487, 0.3418], ["Ge", 0.1264, 0.1236, 0.2997], ["Ge", 0.3736, 0.3764, 0.2997], ["Ge", 0.1264, 0.6236, 0.2997], ["Ge", 0.3736, 0.8764, 0.2997], ["Ge", 0.6264, 0.1236, 0.2997], ["Ge", 0.8736, 0.3764, 0.2997], ["Ge", 0.6264, 0.6236, 0.2997], ["Ge", 0.8736, 0.8764, 0.2997], ["Ge", 0.0014, 0.9986, 0.2559], ["Ge", 0.2486, 0.2514, 0.2559], ["Ge", 0.0014, 0.4986, 0.2559], ["Ge", 0.2486, 0.7514, 0.2559], ["Ge", 0.5014, 0.9986, 0.2559], ["Ge", 0.7486, 0.2514, 0.2559], ["Ge", 0.5014, 0.4986, 0.2559], ["Ge", 0.7486, 0.7514, 0.2559], ["Ge", 0.3736, 0.1236, 0.2131], ["Ge", 0.3736, 0.6236, 0.2131], ["Ge", 0.8736, 0.1236, 0.2131], ["Ge", 0.8736, 0.6236, 0.2131], ["Si", 0.1264, 0.3764, 0.2131], ["Si", 0.1264, 0.8764, 0.2131], ["Si", 0.6264, 0.3764, 0.2131], ["Si", 0.6264, 0.8764, 0.2131], ["Si", 0.2486, 0.9986, 0.1712], ["Si", 0.2486, 0.4986, 0.1712], ["Si", 0.7486, 0.9986, 0.1712], ["Si", 0.7486, 0.4986, 0.1712], ["Ge", 0.0014, 0.2514, 0.1712], ["Ge", 0.0014, 0.7514, 0.1712], ["Ge", 0.5014, 0.2514, 0.1712], ["Ge", 0.5014, 0.7514, 0.1712], ["Ge", 0.1264, 0.1236, 0.1284], ["Ge", 0.3736, 0.3764, 0.1284], ["Ge", 0.1264, 0.6236, 0.1284], ["Ge", 0.3736, 0.8764, 0.1284], ["Ge", 0.6264, 0.1236, 0.1284], ["Ge", 0.8736, 0.3764, 0.1284], ["Ge", 0.6264, 0.6236, 0.1284], ["Ge", 0.8736, 0.8764, 0.1284], ["Ge", 0.0039, 0.002, 0.0823], ["Ge", 0.2464, 0.2483, 0.0829], ["Ge", 0.0044, 0.4969, 0.0826], ["Ge", 0.2478, 0.7538, 0.0847], ["Ge", 0.499, 0.0025, 0.085], ["Ge", 0.7439, 0.2537, 0.0849], ["Ge", 0.4951, 0.5065, 0.0837], ["Ge", 0.7522, 0.7442, 0.0871], ["Ge", 0.3544, 0.1041, 0.0401], ["Ge", 0.3381, 0.6024, 0.0409], ["Ge", 0.8526, 0.1129, 0.0417], ["Ge", 0.8594, 0.6074, 0.042], ["Si", 0.1264, 0.3727, 0.0354], ["Si", 0.1349, 0.8814, 0.0379], ["Si", 0.624, 0.381, 0.0415], ["Si", 0.6244, 0.8656, 0.0477], ["Si", 0.2833, 0.9374, 0.9843], ["Si", 0.2487, 0.4102, 0.9761], ["Si", 0.7585, 0.9558, 0.0033], ["Si", 0.7502, 0.4749, 0.9918], ["Ge", 0.9669, 0.2536, 0.0026], ["Ge", 0.9751, 0.7613, 0.0088], ["Ge", 0.4706, 0.2658, 0.0095], ["Ge", 0.4765, 0.7489, 0.0137], ["Zr", 0.6636, 0.5992, 0.5106], ["O", 0.8348, 0.8016, 0.6285], ["Ta", 0.0579, 0.3744, 0.8023], ["O", 0.7596, 0.7212, 0.7015], ["O", 0.039, 0.0663, 0.4618], ["O", 0.6213, 0.1939, 0.5443], ["O", 0.4367, 0.3464, 0.6778], ["O", 0.3207, 0.5372, 0.7125], ["O", 0.7288, 0.2259, 0.804], ["O", 0.3124, 0.0444, 0.8077], ["O", 0.4239, 0.8141, 0.8355], ["O", 0.2312, 0.1858, 0.6101], ["O", 0.4597, 0.053, 0.8881], ["Ta", 0.3833, 0.3388, 0.8296], ["Ta", 0.585, 0.1666, 0.7646], ["Ta", 0.7885, 0.3367, 0.7377], ["Zr", 0.8317, 0.6051, 0.8245], ["O", 0.3372, 0.8124, 0.669], ["O", 0.0081, 0.7627, 0.4622], ["O", 0.2322, 0.2965, 0.9415], ["O", 0.4114, 0.307, 0.8842], ["O", 0.0839, 0.767, 0.8848], ["Zr", 0.8128, 0.1921, 0.649], ["O", 0.0105, 0.2326, 0.8431], ["Zr", 0.7569, 0.8913, 0.7968], ["O", 0.1106, 0.4777, 0.7594], ["O", 0.1641, 0.262, 0.4734], ["O", 0.8556, 0.3703, 0.9764], ["Ta", 0.4478, 0.4215, 0.7264], ["O", 0.5368, 0.5756, 0.7324], ["O", 0.3542, 0.3386, 0.7644], ["O", 0.803, 0.2933, 0.5951], ["O", 0.8802, 0.2968, 0.6926], ["O", 0.6409, 0.2347, 0.6407], ["Ta", 0.8353, 0.8776, 0.6842], ["Ta", 0.3631, 0.216, 0.64], ["O", 0.8522, 0.766, 0.5539], ["O", 0.9831, 0.3304, 0.5326], ["O", 0.6997, 0.7234, 0.4709], ["O", 0.9795, 0.4985, 0.828], ["O", 0.2373, 0.1644, 0.8735], ["Ta", 0.1579, 0.0862, 0.8278], ["O", 0.6974, 0.7728, 0.9203], ["O", 0.5319, 0.6248, 0.8819], ["O", 0.8805, 0.9122, 0.9021], ["O", 0.2249, 0.9799, 0.7221], ["Ta", 0.9992, 0.8883, 0.8601], ["O", 0.9294, 0.3147, 0.7713], ["O", 0.0601, 0.0422, 0.8791], ["O", 0.7117, 0.7083, 0.7873], ["O", 0.7794, 0.5551, 0.8793], ["Ta", 0.478, 0.9057, 0.6617], ["O", 0.1101, 0.1131, 0.5431], ["O", 0.4517, 0.2984, 0.5989], ["O", 0.3705, 0.3742, 0.447], ["O", 0.6923, 0.9977, 0.9604], ["O", 0.6603, 0.4471, 0.9467], ["O", 0.8082, 0.5809, 0.9558], ["O", 0.4475, 0.4885, 0.8245], ["O", 0.1494, 0.7334, 0.724], ["O", 0.5461, 0.662, 0.9708], ["O", 0.4353, 0.0678, 0.6474], ["Zr", 0.479, 0.9819, 0.8339], ["O", 0.815, 0.3135, 0.8828], ["O", 0.0311, 0.6939, 0.9613], ["O", 0.7033, 0.9667, 0.5504], ["O", 0.7161, 0.1791, 0.7275], ["O", 0.3946, 0.8736, 0.4463], ["O", 0.8631, 0.1258, 0.5097], ["Zr", 0.0886, 0.2396, 0.9071], ["Zr", 0.8699, 0.437, 0.5608], ["O", 0.0146, 0.4117, 0.9116], ["O", 0.098, 0.7435, 0.6376], ["O", 0.8226, 0.5262, 0.5123], ["Ta", 0.6982, 0.6067, 0.7356], ["O", 0.7332, 0.1007, 0.8831], ["O", 0.8096, 0.9137, 0.7425], ["O", 0.1465, 0.1832, 0.7781], ["O", 0.7438, 0.4717, 0.7042], ["O", 0.8674, 0.8688, 0.9899], ["O", 0.2492, 0.7024, 0.4716], ["Ta", 0.1669, 0.8474, 0.6751], ["O", 0.7829, 0.4994, 0.7765], ["O", 0.84, 0.915, 0.4424], ["O", 0.9709, 0.1365, 0.6232], ["O", 0.9374, 0.5693, 0.5957], ["O", 0.4875, 0.201, 0.9577], ["O", 0.2969, 0.6445, 0.7952], ["O", 0.2127, 0.3675, 0.8303], ["Ta", 0.9828, 0.7335, 0.5903], ["O", 0.0909, 0.6962, 0.548], ["O", 0.5465, 0.5148, 0.4768], ["Ta", 0.6213, 0.3033, 0.5872], ["O", 0.6908, 0.2114, 0.4634], ["O", 0.6071, 0.0087, 0.7879], ["Ta", 0.0975, 0.6659, 0.4904], ["Ta", 0.6362, 0.6169, 0.9275], ["O", 0.061, 0.5141, 0.4701], ["Ta", 0.7, 0.0943, 0.5057], ["O", 0.5853, 0.0044, 0.4747], ["Ta", 0.0311, 0.1932, 0.5013], ["Ta", 0.2163, 0.6041, 0.7483], ["O", 0.2817, 0.0471, 0.9499], ["Ta", 0.7204, 0.9354, 0.9074], ["O", 0.0009, 0.1875, 0.9537], ["Ta", 0.713, 0.828, 0.5803], ["O", 0.3851, 0.3922, 0.9903], ["O", 0.1846, 0.977, 0.6397], ["O", 0.8924, 0.7795, 0.8282], ["O", 0.2399, 0.8176, 0.9524], ["O", 0.2801, 0.6425, 0.8823], ["Ta", 0.8265, 0.176, 0.8452], ["O", 0.4174, 0.8834, 0.9901], ["O", 0.49, 0.2077, 0.8137], ["O", 0.223, 0.5355, 0.9521], ["O", 0.7783, 0.0186, 0.663], ["O", 0.9025, 0.3373, 0.4452], ["O", 0.5905, 0.854, 0.624], ["O", 0.8721, 0.0172, 0.8244], ["Ta", 0.1685, 0.6874, 0.9308], ["Ta", 0.3747, 0.1649, 0.9198], ["O", 0.4457, 0.1225, 0.7371], ["O", 0.5923, 0.3454, 0.7505], ["O", 0.6635, 0.4528, 0.5661], ["Ta", 0.853, 0.4373, 0.9183], ["O", 0.6434, 0.9043, 0.8547], ["O", 0.6181, 0.7138, 0.557], ["Ta", 0.0924, 0.059, 0.5983], ["O", 0.2581, 0.209, 0.692], ["O", 0.0255, 0.9129, 0.5854], ["O", 0.102, 0.9318, 0.8146], ["Ta", 0.2722, 0.1242, 0.7391], ["O", 0.5544, 0.9013, 0.7081], ["O", 0.9963, 0.8953, 0.6887], ["Ta", 0.3981, 0.6515, 0.8457]]}, "definitions": "The barrier for holes is the channel's valence edge less the insulator's, and that for electrons is the insulator's conduction edge less the channel's. By our own rule, the glass's valence edge passes over one filled level for every 20 anions, which in oxides usually puts it 0.2 to 0.7 eV under the highest, and with nitrogen can put it further. Its conduction edge passes over up to as many empty levels that are spread over fewer than ten atoms.", "run_times": ["r²SCAN and HSE06 on the channel's crystal in our DFT code (8 atoms): 227 s on 16 vCPUs (AMD EPYC).", "melt, quench and vibrations of the glass with PET-MAD, 6 runs (102 atoms): 1,715 to 2,335 s each on 4 vCPUs (AMD EPYC).", "r²SCAN relaxation of the glass in our DFT code, 6 runs (102 atoms): 155 to 706 s each on 16 vCPUs (AMD EPYC, Intel Xeon).", "levels of the glass in our DFT code, once with HSE06 and twice with dielectric-dependent PBE0, 6 runs (102 atoms): 249 to 494 s each on 16 vCPUs (AMD EPYC, Intel Xeon).", "melt and quench of the insulator on the channel with PET-MAD, 10 runs (223 atoms): 534 to 1,314 s each on 16 vCPUs (AMD EPYC, Intel Xeon).", "r²SCAN relaxation of the stack in our DFT code, 10 runs (223 atoms): 188 to 430 s each on 16 vCPUs (AMD EPYC, Intel Xeon)."]}